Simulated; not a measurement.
{"formula": "MnZn", "space_group": "Pm-3m", "property": "core-level shift in X-ray photoemission", "of": {"line": "Mn 2p", "reference": "ferromagnetic MnP, in space group 62"}, "method": {"name": "r²SCAN without spin–orbit coupling, with a core electron lifted to the Fermi level on one atom in a supercell of 32 atoms, and the valence electrons relaxed (ΔSCF). Our own script subtracts the reference crystal's result", "program": "VASP 6.6.1", "known_error": "Our only tests on magnets were ten lines of Fe, Co, Ni, NiO, Co₃Sn₂S₂, CuBi₂O₄ and VN (to which r²SCAN gives moments), of which divalent Cu's lay 1.5 eV below the measured one, and the others from 0.7 below to 0.4 above, while in ionic oxides without moments most lines were about 1 eV too high."}, "notes": ["A positive shift is a higher binding energy than the reference's. The initial-state part is from the level's depth in the ground state, and the screening part is positive where the hole is screened less well than in the reference. Satellites, vibrations and surfaces are left out.", "The level's depth is from the crystal's own cell, and the screening part from two runs of the supercell with the same settings, with the hole and without. There the hole's atom is a species of its own, and the others may have softer PAW files.", "The reference was calculated at its measured structure.", "The remaining notes are on the crystal's structure and ground state.", "r²SCAN can give a metal moments that are too large, or that the real one lacks, and can choose the wrong order.", "r²SCAN's large moments on Mn made several metals' volumes over 5% too large in our tests."], "caution": "Some of these results are doubtful; see the notes after them.", "structure": {"cell": {"a": 3.043}, "sites": [["Mn", "1a", 0, 0, 0], ["Zn", "1b", 0.5, 0.5, 0.5]], "relaxed_in": "r²SCAN", "starting_structure": "a measured one from the Crystallography Open Database"}, "values": {"binding_energy_from_the_fermi_level_eV": 638.93, "binding_energy_shift_eV": 0.23, "initial_state_part_eV": 0.06, "screening_part_eV": 0.18, "counted_from": "the Fermi level", "reference_counted_from": "the Fermi level"}, "ground_state": {"method": "r²SCAN", "program": "our DFT code", "energy_above_hull_meV_per_atom": 0, "magnetic_order": "antiferromagnetic"}, "notes_on_the_results": {"notes": ["The spins were started in the crystal's antiferromagnetic order. The calculated moment on Mn, if it is real, would split the line into a multiplet. That is left out, since the level is averaged over both spins, so a spectrum's tallest peak may lie elsewhere. The hole changes its atom's valence moment from 3.8 to 2.6 μB. A real line then has satellites, and this is the energy of its best screened part.", "In the reference, the hole changes its atom's moment from 1.9 to 0.3 μB, which is part of the screening there."]}, "run_times": {"this_property": ["VASP, r²SCAN ground state with its core levels, 2 runs (spin-polarised): 71 s (4 atoms, 16×16×16 k-mesh) and 4.5 min (8 atoms, 896 k-points) on 16 vCPUs.", "VASP, r²SCAN ΔSCF core-level binding energy from a ground state and a core-hole run, 2 runs (32 atoms, 4×4×4 k-mesh, spin-polarised): 39 to 49 min each on 16 vCPUs.", "Together these used 25 vCPU-hours.", "Its runs, timed or not, include those on its reference."]}}